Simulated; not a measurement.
{"formula": "CoAg2Zn5", "space_group": "I4/mmm", "property": "Bader charges", "method": {"name": "r²SCAN, with Bader's analysis of the density", "program": "our DFT code", "known_error": "In our tests on over 100 crystals, our DFT code's and VASP's mean charges of an element differed by 0.01 e in the median, and by about 0.3 e at most, in perchlorates, where our DFT code's match a calculation with all the electrons."}, "notes": ["Sites are numbered by element in the order of the structure's list, and are given only where an element's atoms differ by 0.05 e or more.", "A Bader charge is not an oxidation state: in a salt it's usually smaller, and in an alloy it also counts how the atoms share the space.", "Our own script averages the atoms' charges, and gives any maximum of the density on a bond between two like atoms of a non-metal or metalloid to those atoms.", "Electrons between the atoms, as in an electride, count as an atom's unless the density has a maximum there.", "The remaining notes are on the crystal's structure and ground state.", "r²SCAN puts the magnetic metals Cr, Fe and Co too low in energy beside many of their compounds, so one that has been made can seem unstable, most of all where that element is among its competing phases.", "r²SCAN can give a metal moments that are too large, or that the real one lacks, and can choose the wrong order."], "values": {"mean_charges_e": {"Co": -0.13, "Ag": -0.23, "Zn": 0.12}, "charges_of_unlike_sites_e": {"Zn1": -0.04, "Zn2": 0.15}, "mean_basin_volumes_Å3": {"Co": 13.3, "Ag": 17.3, "Zn": 13.1}}, "structure": {"cell": {"a": 4.03, "c": 13.992}, "sites": [["Co", "2a", 0, 0, 0], ["Ag", "4e", 0, 0, 0.2423], ["Zn", "2b", 0, 0, 0.5], ["Zn", "8g", 0, 0.5, 0.1135]], "relaxed_in": "r²SCAN", "starting_structure": "a guess, made by putting other elements into a known structure and scaling its cell"}, "ground_state": {"method": "r²SCAN", "program": "our DFT code", "energy_above_hull_meV_per_atom": 36, "magnetic_order": "antiferromagnetic"}, "run_times": {"this_property": ["Our DFT code, r²SCAN single point with Bader charges (16 atoms, 420 k-points, spin-polarised): 87 s on 16 vCPUs (AMD EPYC)."]}}